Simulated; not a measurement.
{"step": "Hf(NH2)Cp2Cl2* → HfCp2(NH)Cl2* + H*", "abbreviations": {"Cp": "cyclopentadienyl, C5H5"}, "face": "HfN(100)", "about": "Part of a network of reactions for the thermal atomic layer deposition of HfN on itself. The slab was cut from the crystal at rev-vdW-DF2's lattice (a = 4.529 Å), and is 6.9 Å thick, with its lowest 50% of atoms held and Hf and N outermost. In rev-vdW-DF2 it had the lowest surface energy of 6 endings with the film's own formula, of 6 low-index faces that aren't polar, each in its smallest cell. In rev-vdW-DF2's tests of this slab with Cl, CO and an adatom, a finer k-mesh than the energies' moved an energy of adsorption by up to 0.02 eV (1.1%), a wider cell (where the site was the same) by 0.01 eV (0.6%), and more held layers by 0.07 eV (3.0%), where the percentages are of those energies' mean size. Its low work function can bring the program's warning of density in the vacuum, but 7.5 Å more vacuum moved the energies of NH₃, NH₂ and Br by at most 0.001 eV (0.1% of their binding). Vibrations are taken on a rigid slab, so by the reduced mass the stretch of a bond to one of its N, other than H's, can be a quarter or more too low.", "method": "Plane-wave PAW DFT in our DFT code. rev-vdW-DF2 made the structures and vibrations, from starts that learned potentials proposed, and r²SCAN+rVV10, optB88-vdW and RPBE are single points on those structures. optB88-vdW is close kin to rev-vdW-DF2, so their agreement shows little, and RPBE has no dispersion, so it binds large fragments too weakly. A star marks what is adsorbed. Each fragment is alone in its cell on a clean face, where a film that grows is crowded and rough. Energies are electronic, with no zero-point energy unless they say so. The slab is Hf60N60, with its lowest 60 atoms held, in a cell of 1.54 nm² by 27.5 Å, with a dipole correction. Its k-mesh is 2×2 shifted for structures and 3×3 shifted for energies, which are extrapolated from a Gaussian smearing of 0.2 eV. Each energy had a search for lower electronic states. rev-vdW-DF2's also tested for a magnet, and the other methods have spin only where it found one. Wavenumbers are with the slab held still, so by the reduced mass the stretch of a bond to one of its atoms is too low, by up to about half where that atom is much the lighter. Reactants and products are each at their lowest found, and apart, from runs that aren't among those timed here. Atoms count as bonded within 1.22 times the sum of their covalent radii plus 0.1 Å, and hollows of different stacking aren't told apart.", "search": "The learned potential PET-MAD began 18 scans and 40 guesses with the bonds half made, and refined the lowest, which it also tried at 24 other places. Another learned potential climbed from 32 copies of the lowest tops. DFT tried 1 of the lowest paths, and a lower one may exist. Moves between sites and conformers are taken to be faster than the step. One calculator jumped between all these structures, which is the likely cause of any warning on its trajectory's energy.", "known_errors": ["Against 15 barriers of small molecules on Ru, Rh, Ir and NiAl, derived from measurements (three are those of functionals that match molecular beams, one of them RPBE), the mean absolute error was 0.41 eV (46% of the mean size) in rev-vdW-DF2, 0.50 (55%) in r²SCAN+rVV10, 0.35 (39%) in optB88-vdW and 0.16 (18%) in RPBE. On average rev-vdW-DF2 put the 7 from the gas 0.56 eV (77%) too low, the 5 splittings on the surface 0.29 eV (31%) too low and the 3 recombinations 0.28 eV (22%) too high. In rev-vdW-DF2, 29 differences between them of over 0.2 eV (0.87 on average) were 58% off, and 86% had the right sign. So rev-vdW-DF2 missed our pass mark (0.2 eV and 25%, with differences under 50% off and 85% right in sign). RPBE met it. Trends between faces are barely tested. No measured case had a halogen, a precursor or a large ligand, or was on Mo or a silicide.", "In all 26 whole reactions that were checked against tabulated enthalpies (of metal halides, carbonyls and RuO₄), all four methods put the way from the gaseous precursor to the film too far uphill, by a mean 1.6 to 1.9 eV a molecule (47% to 57% of the mean size). Their spread doesn't show this error, and how it's shared among the steps is unknown.", "A random 162 steps were searched again on PET-MAD alone, about three times as hard and from another seed. In rev-vdW-DF2 its top was over 0.1 eV lower (about 14% of a typical barrier) in 24, and that much higher in 11. Only 10 of the lower ones were converged saddles that lead to the products, and those were at most 0.5 eV lower.", "As a test of the program alone, VASP made r²SCAN+rVV10 single points on the same structures for 1099 steps of smaller fragments without spin. Its barriers differed from our DFT code's by a mean 0.004 eV (0.6% of their mean size), and by at most 0.03."], "outcome": "The top is a saddle that was converged on DFT's forces, with a negative curvature along its mode. DFT relaxations from its two sides gave the structures before and after it. Those could stop at 0.05 eV/Å, so either may be a shelf and no true minimum.", "top_above_the_reactants_eV": {"rev-vdW-DF2": 0.87, "r²SCAN+rVV10": 0.9, "optB88-vdW": 0.95, "RPBE": 1.06, "range": "0.19 eV, 20% of their mean size (0.08 eV without RPBE)"}, "reaction_energy_eV": {"r²SCAN+rVV10": 0.07, "optB88-vdW": -0.07, "RPBE": -0.49, "signs": "differ"}, "rates": {"about": "By transition-state theory, at kT/h over the highest in free energy of the top and the two sides, with no tunnelling, diffusion or count of equivalent paths. Where two fragments meet, a constant is per site, and is to be multiplied by both coverages. The adsorbate's atoms vibrate harmonically on a rigid slab, with imaginary modes and those under 50 cm⁻¹ raised to that, which understates the entropy of what is loosely bound.", "°C": [200, 300, 400], "forward": {"rev-vdW-DF2_zero_point_change_to_the_top_eV": -0.13, "rev-vdW-DF2_prefactor_over_the_top_at_300_°C_per_s": "2.9e+12", "log10_rate_constant_per_s": {"rev-vdW-DF2": [4.5, 5.9, 6.9], "r²SCAN+rVV10": [4.2, 5.7, 6.7], "optB88-vdW": [3.7, 5.2, 6.3], "RPBE": [2.6, 4.3, 5.5], "range": [1.9, 1.6, 1.4], "range_without_RPBE": [0.8, 0.7, 0.6]}}, "backward": {"rev-vdW-DF2_zero_point_change_to_the_top_eV": -0.04, "rev-vdW-DF2_prefactor_over_the_top_at_300_°C_per_s": "7.7e+11", "log10_rate_constant_per_s": {"rev-vdW-DF2": [3.7, 5.1, 6.1], "r²SCAN+rVV10": [3.5, 4.9, 6.0], "optB88-vdW": [1.4, 3.2, 4.5], "RPBE": [-4.1, -1.3, 0.7], "range": [7.8, 6.4, 5.4], "range_without_RPBE": [2.3, 1.9, 1.6]}}}, "in_rev-vdW-DF2": {"apart": {"Hf(NH2)Cp2Cl2*": "Hf to 2 Hf; C to 2 Hf; C to 1 Hf (×2); Cl to 1 Hf (×2); N to 1 Hf", "HfCp2(NH)Cl2*": "Hf to 1 Hf; C to 1 Hf (×2); Cl to 1 Hf (×2); N to 1 Hf", "H*": "H to 1 Hf"}, "along_the_path": {"before": {"eV_against_the_top_on_the_structures_mesh": -0.89, "parting_N24–H26_Å": 1.03, "bonded": "Hf to 2 Hf; C to 2 Hf; C to 1 Hf (×2); Cl to 1 Hf (×2); N to 1 Hf"}, "top": {"eV_against_the_top_on_the_structures_mesh": 0.0, "parting_N24–H26_Å": 1.37, "bonded": "Hf to 2 Hf and 1 N; C to 2 Hf; C to 1 Hf (×3); Cl to 1 Hf (×2); N to 1 Hf; H to 1 Hf and 1 N"}, "after": {"eV_against_the_top_on_the_structures_mesh": -0.34, "parting_N24–H26_Å": 2.15, "bonded": "Hf to 2 Hf and 1 N; C to 2 Hf; C to 1 Hf (×3); Cl to 1 Hf (×2); N to 1 Hf; H to 1 N"}}, "at_the_top": {"bonds_to_the_slab_Å": {"Hf1–N(s)": [2.79], "Hf1–Hf(s)": [3.39, 3.5], "C12–Hf(s)": [2.44, 2.68], "C14–Hf(s)": [2.85], "C18–Hf(s)": [2.5], "C20–Hf(s)": [2.32], "Cl22–Hf(s)": [2.64], "Cl23–Hf(s)": [2.58], "N24–Hf(s)": [2.22], "H26–N(s)": [1.3], "H26–Hf(s)": [2.17]}, "own_bonds_Å": {"Hf1–C2": 2.56, "Hf1–C4": 2.52, "C2–C4": 1.42, "Hf1–C6": 2.54, "C4–C6": 1.42, "Hf1–C8": 2.6, "C6–C8": 1.42, "Hf1–C10": 2.63, "C2–C10": 1.42, "C8–C10": 1.41, "C12–C14": 1.47, "C14–C16": 1.4, "C16–C18": 1.46, "Hf1–C20": 2.51, "C12–C20": 1.54, "C18–C20": 1.55, "Hf1–H21": 2.2, "Hf1–Cl22": 2.64, "Hf1–Cl23": 2.62, "Hf1–N24": 2.04}, "bader_charge_e": -1.85, "bader_charges_e": {"Hf1": 2.2, "C2": -0.14, "C4": -0.16, "C6": -0.16, "C8": -0.12, "C10": -0.12, "C12": -0.34, "C14": -0.18, "C16": -0.15, "C18": -0.3, "C20": -0.51, "Cl22": -0.73, "Cl23": -0.71, "N24": -1.42}, "work_function_eV": {"clean": 2.87, "with_it": 2.99}, "d_band_centre_of_the_bonded_atoms_when_clean_eV": 1.44, "largest_move_of_a_slab_atom_Å": 0.29, "wavenumbers_cm-1": "1405i 44 50 56 78 85 102 109 126 132 160 184 200 210 212 212 219 233 248 258 270 311 353 473 525 536 575 592 599 609 617 652 708 757 762 790 799 804 811 815 833 838 849 882 903 915 968 990 1007 1018 1043 1048 1058 1061 1109 1133 1187 1214 1252 1258 1310 1365 1371 1397 1415 1431 1439 2767 2962 2977 3057 3076 3121 3131 3141 3149 3166 3395", "structure_Å": "Hf1 0.00 0.00 2.82; C2 1.00 0.15 5.17; H3 1.99 0.61 5.24; C4 -0.23 0.84 5.18; H5 -0.37 1.91 5.29; C6 -1.27 -0.12 5.01; H7 -2.34 0.08 4.97; C8 -0.66 -1.40 4.91; H9 -1.18 -2.34 4.77; C10 0.73 -1.24 5.02; H11 1.48 -2.03 4.96; C12 -2.05 3.04 2.07; H13 -1.25 3.64 2.53; C14 -3.45 3.40 2.35; H15 -3.78 4.41 2.62; C16 -4.23 2.25 2.45; H17 -5.28 2.23 2.75; C18 -3.42 1.05 2.25; H19 -3.68 0.15 2.82; C20 -1.94 1.51 2.31; H21 -1.59 1.41 3.37; Cl22 1.45 2.19 2.57; Cl23 2.36 -1.10 2.51; N24 -1.15 -1.49 2.02; H25 -1.56 -2.27 2.54; H26 -2.04 -0.99 1.10; Hf(s) -1.38 1.40 0.06; Hf(s) -0.47 -1.94 -0.05; N(s) 0.57 0.09 0.09; Hf(s) -2.14 4.32 -0.01; Hf(s) -4.45 0.52 0.03; Hf(s) 1.79 2.02 -0.04; Hf(s) 2.59 -1.10 -0.06; N(s) -2.51 -0.70 -0.07"}}, "notes": ["Whatever has over nine atoms other than H is in a wider cell than the rest. Each energy is taken against its own cell's clean slab."], "doubts": ["Some of these results are doubtful; see the notes after them."], "notes_on_the_results": {"doubts": ["Hf(NH2)Cp2Cl2* has a ring that lies on the slab, and holds its Hf by only one carbon, so it's well on the way to splitting."]}, "run_times": ["a search for a fragment's poses with the learned potential PET-MAD (146 atoms): 1,836 s on 16 vCPUs (AMD EPYC).", "a search for a step's saddles with the learned potential PET-MAD (146 atoms): 3,195 s on 16 vCPUs (Intel Xeon).", "rev-vdW-DF2 search for a saddle and its ends in our DFT code, with the learned potential PET-MAD choosing the steps, 2 runs (146 atoms): 1,839 to 2,228 s each on 16 vCPUs (AMD EPYC).", "rev-vdW-DF2 relaxation of a slab in our DFT code (120 atoms): 125 s on 16 vCPUs (AMD EPYC).", "a run of our DFT code that needed more memory, 2 runs (120 to 146 atoms): 345 to 405 s each on 16 vCPUs (AMD EPYC, Intel Xeon).", "rev-vdW-DF2 single point on a slab in our DFT code, with a search for lower electronic states, 2 runs (120 to 146 atoms): 617 to 1,102 s each on 32 vCPUs (AMD EPYC, Intel Xeon).", "r²SCAN+rVV10 single point on a slab in our DFT code, with a search for lower electronic states, 2 runs (120 to 146 atoms): 582 to 994 s each on 16 vCPUs (AMD EPYC, Intel Xeon).", "optB88-vdW single point on a slab in our DFT code, with a search for lower electronic states, 2 runs (120 to 146 atoms): 323 to 709 s each on 16 vCPUs (Intel Xeon).", "RPBE single point on a slab in our DFT code, with a search for lower electronic states, 2 runs (120 to 146 atoms): 226 to 251 s each on 16 vCPUs (AMD EPYC, Intel Xeon).", "rev-vdW-DF2 single point on a slab in our DFT code, with a search for lower electronic states (120 atoms): 122 s on 16 vCPUs (AMD EPYC).", "searches for saddles and their ends with a learned potential, and not DFT (146 atoms): 19 s on one shared H100.", "rev-vdW-DF2 force constants of an adsorbate by finite differences in our DFT code, 5 runs (146 atoms): 1,581 to 4,143 s each on 16 vCPUs (AMD EPYC, Intel Xeon)."]}